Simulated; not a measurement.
{"formula": "NiPd3", "space_group": "I4/mmm", "property": "relaxed structure and formation energy", "method": {"name": "r²SCAN", "program": "dft", "known_error": "On magnetic metals in our tests, it missed measured formation enthalpies by 0.08 eV per atom and volumes by 2% on average. Its competing phases and elements may have used one too. Put on one zero, their energies agreed within 0.13 meV per atom in nine of ten, but about one magnetic run in fifty ended in another state."}, "notes": ["A learned potential took the relaxation's first steps, and DFT finished it. No distortion of lower symmetry was looked for, except any that an order of spins or orbitals brings, so the crystal may be unstable against one.", "The hull is built from a list of measured and predicted phases of these elements, in the same method. Most of those were relaxed by a learned potential and then loosely by DFT, which in a few left the potential's cell as it was.", "In our tests the cohesive energies of 22 transition metals missed by 0.4 eV per atom on average, and a compound carries its elements' errors in proportion.", "The states at the Fermi level are averaged over about 0.1 eV.", "A label such as Pd1 counts that element's sites, in the structure's order.", "The formation energy is relative to ferromagnetic fcc Ni and fcc Pd (ferromagnetic in r²SCAN, unlike the real metal; the moments lower it by about 10 meV per atom).", "r²SCAN can give a metal moments that are too large, or that the real one lacks, and can choose the wrong order."], "values": {"formation_energy_eV_per_atom": 0.021, "energy_above_hull_meV_per_atom": 44, "cohesive_energy_eV_per_atom": 4.22, "band_gap_eV": 0.0, "states_at_fermi_level_per_eV_per_atom": 1.07, "unenhanced_sommerfeld_coefficient_mJ_per_K2_per_mol_of_atoms": 2.52, "density_g_per_cm3": 11.2, "volume_Å3_per_atom": 14.01, "magnetic_order": "ferromagnetic", "kind_of_order_is_decided_in_this_method": true, "net_moment_μB_per_formula_unit": 1.94, "dimensions_of_bonding": 3, "is_polar": false, "nearest_neighbours_Å": {"Ni–Pd": 2.71, "Pd–Pd": 2.71}, "neighbours": {"Ni": "12 Pd at 2.71 Å [cuboctahedron]", "Pd1": "8 Pd at 2.71 Å and 4 Ni at 2.71 Å [cuboctahedron]", "Pd2": "4 Ni at 2.71 Å and 8 Pd at 2.71 Å [cuboctahedron]"}, "shortest_distances_of_other_pairs_Å": {"Ni–Ni": 3.83}, "lowest_mixture_of_other_formulas": [{"formula": "Ni2Pd5", "space_group": "I4/mmm", "share_of_atoms": 0.583, "formation_energy_eV_per_atom": -0.02, "structure_is_from": "our own calculations"}, {"formula": "NiPd4", "space_group": "I4/mmm", "share_of_atoms": 0.417, "formation_energy_eV_per_atom": -0.016, "structure_is_from": "Alexandria"}], "energy_above_that_mixture_meV_per_atom": 40}, "structure": {"cell": {"a": 3.829, "c": 7.647}, "sites": [["Ni", "2a", 0, 0, 0], ["Pd", "2b", 0, 0, 0.5], ["Pd", "4d", 0, 0.5, 0.25]], "relaxed_in": "r²SCAN", "before_relaxation": {"source": "a calculated one from the Alexandria database", "space_group": "I4/mmm", "cell": {"a": 3.864, "c": 7.748}, "sites": [["Ni", "2a", 0, 0, 0], ["Pd", "2b", 0, 0, 0.5], ["Pd", "4d", 0, 0.5, 0.25]]}}, "notes_on_the_results": {"notes": ["The crystal lies 44 meV per atom above another structure of this formula, one built by analogy with a form of NiPdPt₂, in space group P4/mmm. That structure has a formation energy of −0.023 eV per atom and 14.0 Å³ per atom, and is listed with 4 atoms in its primitive cell. On its own mesh of k-points, that structure's gap is zero in r²SCAN."]}, "run_times": {"relaxation_and_ground_state": ["The learned potential PET-OMat, first guess at the structure, which DFT may not use (4 atoms): 10 s on 4 vCPUs (Intel Xeon).", "r²SCAN single point, 12 runs: from 4 s (4 atoms, 147 k-points, spin-polarised) to 3.4 min (16 atoms, 256 k-points, spin-polarised, light settings) on 4 vCPUs, summing to 11 min.", "r²SCAN single point (8 atoms, 500 k-points, spin-polarised, light settings): 9 s on 16 vCPUs (AMD EPYC).", "r²SCAN relaxation, 2 runs (4 atoms, spin-polarised): 9 s (800 k-points, 5 steps) and 33 s (3,456 k-points, 4 steps) on 4 vCPUs (Intel Xeon).", "r²SCAN relaxation, 2 runs (spin-polarised, 6 steps): 18 s (8 atoms, 400 k-points) and 45 s (16 atoms, 200 k-points) on 16 vCPUs (AMD EPYC).", "r²SCAN single point (4 atoms, 800 k-points, spin-polarised, light settings): 13 s on 4 vCPUs (AMD EPYC 9R45).", "r²SCAN single point with band energies (4 atoms, 3,456 k-points, bands at 301 k-points, spin-polarised): 25 s on 4 vCPUs (AMD EPYC 9R45).", "Together these used 69 vCPU-minutes."]}}